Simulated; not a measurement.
{"formula": "Na2CdCl4", "space_group": "Pbam", "property": "large polarons", "method": {"name": "r²SCAN, by Fröhlich's model and Feynman's solution of it, from the band masses, the Born charges and the vibrations at Γ", "program": "dft", "known_error": "In our tests on six simple semiconductors and halides, the electrons' coupling lay within 20% of the value that follows from measurements in five (listed by Devreese, arXiv:cond-mat/0004497) and was half of it in CuCl (whose measured phonon we took from memory), and holes, edges of d or f bands and compounds of Pb, Bi or Po weren't tested."}, "notes": ["Masses are in electron masses, at the polar phonons' energy from each band edge, and α is the Fröhlich coupling. The model leaves out short-range forces, which can trap a carrier whatever its α.", "Here k is in the reciprocal vectors of the cell that is given.", "The remaining notes are on the crystal's structure and ground state.", "The gap of a halide in r²SCAN is typically 25 to 35% too narrow, by our tests."], "caution": "The crystal's structure or ground state is in some doubt; see the notes after the results.", "structure": {"cell": {"a": 7.002, "b": 11.986, "c": 3.928}, "sites": [["Na", "4g", 0.0877, 0.3178, 0], ["Cd", "2b", 0, 0, 0.5], ["Cl", "4g", 0.2478, 0.0434, 0], ["Cl", "4h", 0.1254, 0.7964, 0.5]], "relaxed_in": "r²SCAN", "starting_structure": "a calculated one from the Materials Project"}, "values": {"electron_frohlich_coupling": 3.41, "electron_polaron_binding_meV": 96, "electron_polaron_mass_m_e": 0.93, "hole_frohlich_coupling": null, "hole_polaron_binding_meV": null, "hole_polaron_mass_m_e": null, "mean_longitudinal_polar_phonon_meV": 27}, "ground_state": {"method": "r²SCAN", "program": "dft", "energy_above_hull_meV_per_atom": 5, "magnetic_order": "none"}, "notes_on_the_results": {"notes": ["ε∞ is 2.79 and ε₀ is 7.65, and 1/ε∞ − 1/ε₀, as a mean over directions, is 0.226. The longitudinal polar modes that screen most lie between 17 and 32 meV.", "Electrons, at Γ: the conductivity mass is 0.44, and α uses ⟨√m⟩² = 0.43. Summed over the polar modes, α is 3.41, and with a mean phonon of 27 meV the length √(ħ/2mω) is 18.2 Å. The polaron is bound by 95.5 meV, and its mass is 0.93.", "Holes, at a point near k = (0.33, 0, 0): the conductivity mass is 2.6, and α uses ⟨√m⟩² = 2.8. Summed over the polar modes, α is 8.52, and with a mean phonon of 27 meV the length √(ħ/2mω) is 7.0 Å. The polaron is bound by 287 meV, and its mass is 220. With the band's anisotropy, the coupling adds to the polaron's mass, to first order, as α = 11.56 would in a round band. By direction and band, the masses run from about 0.90 to 8.2 or more, so one mass stands for them only roughly. The polaron's binding and mass are unsure, since so strongly coupled a carrier may well trap itself and hop, which a large polaron's model doesn't describe. None of these numbers for the holes counts as a value, since in r²SCAN another valley at the zone-boundary point k = (0, 0, 0.5), or a flat stretch of the band, lies within 0.05 eV of their edge, and the model leaves that out.", "Each band within 0.12 eV of an edge is calculated out to 0.4 Å⁻¹ from it, and interpolated smoothly between the calculated directions. The conductivity mass is from the carriers' mean squared speed in those bands, by Boltzmann's weights. Their kT is set to two fifths of the phonons' energy, so that a parabolic band's current would be carried at that energy.", "For the coupling and the range of masses, a band is taken as a parabola in each direction, which understates α and the polaron's mass where it flattens further out. Where it doesn't reach the phonons' energy, the parabola is fitted where it comes nearest to that, and is rough. In the coupling, a split-off band counts by its Boltzmann factor at 300 K, or is left out if it's over 0.04 eV away and flat in some direction. A polaron's mass is the conductivity mass times the factor that Feynman's whole solution gives for the ellipsoid that best fits its band.", "The remaining notes are on the crystal's structure and ground state.", "Learned potentials relaxed some other structures of this formula and put them higher, and DFT didn't calculate them, so one may still be lower."]}, "run_times": {"this_property": ["r²SCAN DFPT Γ-point phonons, permittivity and Born charges with their ground state (14 atoms, 30 k-points, further k-points of its own for the field's response): 61 s on 16 vCPUs (Intel Xeon).", "r²SCAN single point with band energies, 2 runs (14 atoms, 30 k-points): 10 s (bands at 56 k-points) and 11 s (bands at 99 k-points) on 16 vCPUs.", "r²SCAN single point with band energies, 4 runs (14 atoms, 30 k-points): from 7 s (bands at 1 k-point) to 8 s (bands at 12 k-points) on 4 vCPUs (Intel Xeon), summing to 30 s.", "Together these used 24 vCPU-minutes."]}}